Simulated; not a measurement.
{"material": "amorphous Ge₂₆Te₆₇Se₇", "family": "infrared chalcogenide glasses", "design": {"base": "Te", "second": "Ge", "second_percent": 26, "third": "Se", "third_percent": 7, "fourth": null, "fourth_percent": 0}, "nominal_atomic_percent": {"Ge": 26.0, "Se": 7.0, "Te": 67.0}, "method": "One cell of this glass, which learned potentials quenched from the melt and DFT then relaxed. One cell's values scatter about the glass's. The melts were cooled under a load, which was chosen to bring six trial glasses near their measured densities. So fast a quench leaves more disorder than a real glass has, and the composition may really crystallise or unmix. VASP then calculated the cells in r²SCAN+rVV10 at one k-point, without spin. A learned potential proposes how the ions follow a strain or a field, and directions in which it slides are pinned. That can leave one cell's modulus a fifth too high. The moduli are Voigt's averages, an upper bound. Neighbours are counted within 0.4 Å of the sum of their covalent radii but not across four-membered rings, and their means are over the atoms. The mean bond length averages each kind of bond's median. The formation energy is from the elements' crystals and molecules, with no correction. The electrons' responses are plain r²SCAN's. The spectrum is of independent electrons on a finer mesh, with the empty bands raised by HSE06's shift. Tauc's line is fitted where α is 100,000 to 400,000 per cm. The index is at 1550 nm, from that spectrum alone. The index leaves out the defects' absorption, below the Tauc gap or under 0.25 eV in r²SCAN. A nearly gapless cell's index can be a fifth from the others'.", "check_against_measurements": {"summary": "Against measurements on chalcogenide films and glasses, this method's mean error, and its root-mean-square error in a change, were: density 3% low and 4% (32 cases, and 1 with no value); Young's modulus 14% low and 20% (32 cases); index 7% high and 11% (18 cases); dielectric constant κ 4% high and 24% (8 cases, and 2 with no value); Tauc gap 22% low and 29% (27 cases). Over amorphous materials of all sorts, they were 1% high and 2% for 50 bond lengths, and 1% high and 13% for 53 coordination numbers. Between like materials the Tauc gap did no better than predicting no change. There were too few cases to judge dielectric constant κ. No formation energy or thermal conductivity was compared.", "properties": {"density": {"bar": "met", "least_change_taken_as_resolved": "10%"}, "Young's modulus": {"bar": "missed, with an error in a change of 20%, against a bar of 13% and 44% for predicting no change", "least_change_taken_as_resolved": "22%"}, "refractive index": {"bar": "missed, with an error in a change of 11%, against a bar of 3.5% and 22% for predicting no change", "least_change_taken_as_resolved": "13%"}, "mean bond length": {"bar": "missed, with an error in a change of 2.7% among films, against a bar of 2% and 22% for predicting no change", "least_change_taken_as_resolved": "4%"}, "mean coordination number": {"bar": "missed, with an error in a change of 13% (15% among films), against a bar of 10% and 69% for predicting no change", "least_change_taken_as_resolved": "17%"}}, "failed": {"Tauc gap, between like materials": "an error in a change of 29%, against a bar of 9% and 24% for predicting no change"}}, "atoms_in_the_cell": {"Ge": 26, "Se": 7, "Te": 67}, "density_g_per_cm3": 5.37, "youngs_modulus_gpa": 21.583, "mean_coordination": 2.58, "mean_bond_length_angstrom": 2.65, "formation_energy_ev_per_atom": 0.027, "refractive_index": 4.233, "tauc_gap_ev": 0.639, "bulk_modulus_gpa": 17.426, "shear_modulus_gpa": 8.343, "hse06_gap_between_levels_at_gamma_ev": 0.844, "failures": ["It gave no response to a field. Its ε∞ was very uneven or far too large, as a level in the gap can make it, and is left out."], "structure_from_the_learned_potential": {"cubic_cell_side_angstrom": 15.028, "positions_angstrom": {"Ge": [[5.809, 8.246, 14.803], [0.721, 7.91, 3.916], [12.194, 0.257, 12.002], [14.359, 1.354, 6.934], [4.398, 6.563, 9.428], [7.386, 4.927, 10.499], [7.344, 9.522, 2.87], [2.686, 3.483, 13.173], [6.326, 1.463, 0.843], [9.885, 4.481, 4.437], [3.942, 3.992, 1.856], [5.178, 13.166, 14.111], [1.863, 1.597, 9.638], [0.056, 13.967, 11.776], [9.453, 0.742, 4.978], [3.019, 10.493, 2.526], [5.122, 9.752, 11.733], [8.242, 1.386, 12.59], [1.408, 2.728, 4.035], [12.459, 7.524, 5.372], [1.674, 8.809, 10.626], [12.978, 0.433, 3.642], [7.674, 3.741, 3.485], [13.649, 9.432, 8.61], [0.09, 11.872, 0.298], [7.978, 12.29, 5.043]], "Se": [[5.361, 5.781, 11.458], [10.689, 0.214, 2.992], [0.27, 10.057, 4.897], [1.549, 14.274, 9.929], [7.062, 9.276, 12.97], [9.284, 13.797, 6.36], [14.377, 1.004, 12.703]], "Te": [[14.321, 9.379, 0.296], [8.463, 4.093, 12.673], [0.589, 5.01, 12.887], [6.963, 12.39, 9.652], [4.768, 12.39, 11.481], [1.883, 8.339, 1.527], [7.814, 12.938, 14.284], [5.39, 8.984, 9.222], [8.552, 3.2, 1.106], [1.726, 12.735, 2.152], [11.151, 4.34, 2.194], [13.653, 6.468, 3.304], [11.539, 6.772, 12.924], [11.534, 1.672, 9.849], [14.999, 11.621, 8.177], [1.465, 4.637, 2.111], [1.39, 4.524, 6.099], [5.602, 5.356, 3.442], [3.053, 10.082, 5.095], [7.875, 10.327, 6.774], [10.088, 9.878, 10.671], [6.897, 3.266, 8.548], [1.476, 12.279, 13.111], [10.571, 5.012, 9.096], [1.307, 14.863, 6.116], [5.426, 10.613, 1.329], [12.481, 14.668, 7.457], [13.725, 13.446, 5.176], [9.928, 6.888, 5.424], [3.233, 1.696, 7.335], [6.481, 8.577, 5.16], [13.728, 2.765, 4.732], [10.528, 0.739, 13.909], [4.211, 1.495, 2.475], [8.193, 7.585, 1.294], [14.148, 7.129, 7.377], [5.563, 13.115, 4.384], [4.678, 4.628, 14.486], [12.763, 12.852, 11.233], [9.287, 11.229, 3.059], [7.384, 14.194, 1.675], [9.47, 12.572, 10.855], [11.669, 10.452, 14.319], [14.322, 0.422, 1.455], [14.669, 2.856, 9.049], [1.812, 6.383, 9.692], [12.866, 13.146, 0.534], [5.3, 5.298, 7.347], [3.631, 3.162, 10.746], [11.173, 10.04, 8.042], [6.98, 1.439, 4.503], [8.825, 0.939, 9.994], [14.206, 9.193, 11.199], [2.429, 1.06, 14.062], [10.88, 8.611, 1.244], [12.425, 10.074, 5.021], [11.616, 4.062, 13.522], [4.388, 12.711, 6.882], [2.421, 10.439, 8.671], [8.627, 6.931, 9.405], [5.216, 14.935, 8.329], [10.479, 2.728, 6.313], [2.686, 6.843, 5.322], [14.055, 4.054, 14.958], [3.065, 8.708, 12.908], [5.23, 0.839, 13.433], [12.57, 6.449, 10.362]]}}, "structure_relaxed_by_dft": {"cubic_cell_side_angstrom": 15.035, "positions_angstrom": {"Ge": [[5.924, 8.183, 14.736], [0.758, 7.862, 3.925], [12.147, 0.252, 11.894], [14.336, 1.36, 6.939], [4.383, 6.536, 9.44], [7.443, 4.966, 10.462], [7.425, 9.486, 2.794], [2.677, 3.546, 13.285], [6.205, 1.486, 0.858], [9.87, 4.493, 4.404], [3.924, 4.02, 1.935], [5.182, 12.997, 14.156], [1.836, 1.641, 9.734], [0.04, 13.983, 11.763], [9.429, 0.763, 4.964], [3.089, 10.403, 2.458], [5.178, 9.688, 11.699], [8.172, 1.488, 12.63], [1.369, 2.718, 4.099], [12.443, 7.608, 5.438], [1.668, 8.875, 10.642], [12.974, 0.474, 3.569], [7.688, 3.745, 3.438], [13.671, 9.548, 8.583], [0.05, 11.844, 0.366], [7.872, 12.325, 4.999]], "Se": [[5.421, 5.815, 11.456], [10.669, 0.223, 2.976], [0.457, 10.031, 4.911], [1.642, 14.305, 10.012], [7.143, 9.243, 12.916], [9.218, 13.801, 6.329], [14.301, 1.044, 12.58]], "Te": [[14.342, 9.314, 0.207], [8.494, 4.2, 12.674], [0.606, 5.099, 13.029], [7.022, 12.393, 9.637], [4.853, 12.31, 11.399], [1.921, 8.233, 1.5], [7.837, 13.015, 14.281], [5.41, 8.957, 9.179], [8.61, 3.175, 1.056], [1.758, 12.65, 2.191], [11.115, 4.332, 2.113], [13.627, 6.497, 3.382], [11.585, 6.775, 13.045], [11.464, 1.656, 9.756], [0.074, 11.682, 8.128], [1.434, 4.647, 2.176], [1.259, 4.525, 6.19], [5.68, 5.414, 3.432], [3.154, 9.938, 5.019], [7.829, 10.338, 6.705], [10.132, 9.77, 10.699], [6.884, 3.146, 8.665], [1.539, 12.569, 13.336], [10.684, 5.027, 9.078], [1.33, 14.914, 6.133], [5.511, 10.578, 1.263], [12.489, 14.624, 7.412], [13.792, 13.509, 5.094], [9.888, 6.923, 5.324], [3.187, 1.796, 7.393], [6.481, 8.572, 5.079], [13.695, 2.786, 4.69], [10.499, 0.732, 13.832], [4.048, 1.493, 2.495], [8.342, 7.551, 1.219], [14.153, 7.208, 7.435], [5.467, 13.174, 4.325], [4.755, 4.573, 14.585], [12.791, 12.845, 11.177], [9.287, 11.255, 3.068], [7.305, 14.213, 1.686], [9.384, 12.368, 11.111], [11.707, 10.398, 14.362], [14.355, 0.402, 1.41], [14.618, 2.859, 9.075], [1.799, 6.408, 9.796], [12.836, 13.106, 0.576], [5.247, 5.195, 7.403], [3.629, 3.171, 10.861], [11.175, 10.141, 8.047], [6.955, 1.447, 4.444], [8.741, 0.929, 10.054], [14.216, 9.342, 11.201], [2.305, 1.075, 14.07], [10.994, 8.557, 1.324], [12.454, 10.146, 5.109], [11.677, 4.041, 13.595], [4.363, 12.757, 6.872], [2.487, 10.423, 8.639], [8.621, 6.836, 9.096], [5.208, 15.016, 8.238], [10.45, 2.765, 6.314], [2.694, 6.737, 5.334], [14.082, 4.054, 0.03], [3.093, 8.784, 12.933], [5.059, 0.693, 13.497], [12.541, 6.572, 10.435]]}}, "run_times": ["melt and quench on a learned NEP in LAMMPS, and an anneal on PET-MAD-S 1.6, 6 runs (100 atoms): 643 to 1,117 s each on 4 vCPUs (AMD EPYC, Intel Xeon).", "r²SCAN+rVV10 relaxation in VASP, 6 runs (100 atoms): 494 to 1,484 s each on 16 vCPUs (AMD EPYC, Intel Xeon).", "r²SCAN response to a field in VASP, 3 runs (100 atoms): 1,727 to 3,842 s each on 16 vCPUs (Intel Xeon).", "r²SCAN+rVV10 elastic constants in VASP, 6 runs (100 atoms): 860 to 1,479 s each on 16 vCPUs (AMD EPYC, Intel Xeon).", "HSE06 levels in VASP, 4 runs (100 atoms): 241 to 479 s each on 16 vCPUs (AMD EPYC).", "r²SCAN optical spectrum in VASP, 4 runs (100 atoms): 521 to 774 s each on 16 vCPUs (AMD EPYC).", "r²SCAN response to a field in VASP, with no result: 124 s on 16 vCPUs (AMD EPYC).", "r²SCAN+rVV10 force constants in VASP, 2 runs (100 atoms): 530 to 587 s each on 16 vCPUs (AMD EPYC, Intel Xeon)."]}